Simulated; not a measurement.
{"formula": "Rh2IrIn4", "space_group": "R-3m", "property": "Mössbauer parameters", "of": {"nucleus": "193Ir"}, "method": {"name": "r²SCAN", "program": "dft", "known_error": "These runs use's own PAW data, which differ from the ground state's."}, "notes": ["Spin–orbit coupling is left out, which can move the gradients at and beside Ir and In. In our tests it moved some heavy elements' by next to nothing, and Bi's in Bi₂Se₃ by over half."], "structure": {"cell": {"a": 4.517, "c": 21.824}, "sites": [["Rh", "6c", 0, 0, 0.2535], ["Ir", "3a", 0, 0, 0], ["In", "6c", 0, 0, 0.1288], ["In", "6c", 0, 0, 0.3801]], "relaxed_in": "r²SCAN", "starting_structure": "a calculated one from the Alexandria database"}, "values": {"sites": {"Ir": {"isomer_shift_mm_per_s": -1.73, "quadrupole_splitting_mm_per_s": -0.19, "Vzz_1e21_V_per_m2": -1.26, "asymmetry": 0, "Vzz_axis": "along c (towards a neighbouring In)"}}}, "ground_state": {"method": "r²SCAN", "program": "dft", "energy_above_hull_meV_per_atom": 38, "magnetic_order": "none"}, "notes_on_the_results": {"notes": ["The parameters are for atoms at rest. Velocities are for the γ ray of 73 keV. The splitting has the sign of eQVzz, for the ground level's tabulated quadrupole moment Q of +751 mb (Stone, IAEA, INDC(NDS)-0833, 2021).", "At Ir, a coarser mesh of k-points changes the quadrupole splitting by 0.01 mm/s.", "By Löwdin's projections in the DFT code, Ir's d orbitals hold 8.25 electrons, and dxy + dx²−y² − (dxz + dyz)/2 − dz² is +0.02, with z along the axis of Vzz. These counts move charge from anions to cations, so they compare only between sites with like neighbours, and to about 0.03 electron. A positive imbalance makes Vzz more positive, but uneven p orbitals, which aren't counted, often outweigh it.", "The isomer shift is against Ir metal, from the density at the nucleus by a straight line that is fitted to the measured shifts of 7 sites. So few sites make the known error itself unsure, and five of them are complex ions, which we calculated in salts of our own choice."]}, "run_times": {"this_property": ["r²SCAN single point with electric field gradients (7 atoms, 2,916 k-points): 77 s on 4 vCPUs (Intel Xeon).", "r²SCAN single point with electric field gradients on a coarser k-mesh as a check (7 atoms, 1,372 k-points): 16 s on 4 vCPUs (Intel Xeon).", "r²SCAN single point (7 atoms, 864 k-points): 17 s on 4 vCPUs (AMD EPYC).", "Together these used 7.3 vCPU-minutes."]}}